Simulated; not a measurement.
{"series": "A molecule breaks one of a surface atom's bonds (the etchant: HF; the proton's relay: none; the surface: β-Si₃N₄(0001) with 6.0 NH₂ and 6.0 NH per nm²; the site: 1; the atom's end groups at first: F; the kind of bond: one to the solid; the earlier steps' gas: HF)", "what_changes": "the number of earlier steps on that atom, and where an atom has unlike bonds the one that breaks", "about": "These values are gathered from the members' own records, and the series may have further members that aren't given here. A pair of members is compared in the methods that have both. The methods disagree on it if two put it in opposite orders, each by more than any stated margin, and it's otherwise too close to tell if one is within that margin. Signs are counted likewise. A percentage is null where the mean size is within the margin. Agreement between methods doesn't show that they're right.", "quantities": [{"quantity": "the barrier from the lowest earlier minimum on the surface to the saddle, in eV", "methods_and_checks": [{"for": ["0, (*N)₂(*NH)SiF, bond to *N (a back bond)", "0, (*N)₂(*NH)SiF, bond to *NH (a back bond)", "2, (*N)SiF₃, bond to *N (a back bond)"], "about": "Plane-wave PAW DFT on slabs in the DFT code, with no zero-point terms. A learned potential proposed the structures, r²SCAN+rVV10 converged them, and any other method is a single point on those. Where 17 saddles from the same search were set against experiments, mostly for small molecules on silicon and metals, r²SCAN+rVV10's energy from the gas was off by 0.38 eV on average (70% of their mean size), and too low in 16. Against seven measured activation energies of eliminations from silanes, halodisilanes and germanes in the gas, r²SCAN+rVV10 with zero-point terms was off by 0.18 eV on average (8%), and missed our mark on the changes between like reactions (0.28 eV off, or about 100% of their mean size). On those molecules ωB97M-V (7%) and CCSD(T) (5%) met our marks. The highest step of one atom's removal didn't predict the measured activation energies of eight whole etches of Si and SiO₂, and missed our mark. Three of those, all by halogens or their atoms, had a stage for which no path to a stable product was found, and the other five were off by 0.8 eV on average (about 80%). RPBE has no dispersion term, so can put a state that dispersion binds, as it does a large adsorbed molecule, far too high. The methods' agreement is therefore also counted without it. A value “on a cluster” is a hybrid's on the slab, corrected to the named method on a cluster that is cut from it, and so isn't independent of that hybrid's."}, {"for": ["1, (*N)₂SiF₂, bond to *N (a back bond)"], "about": "Plane-wave PAW DFT on slabs in the DFT code, with no zero-point terms. A learned potential proposed the structures, r²SCAN+rVV10 converged them, and any other method is a single point on those. Where 17 saddles from the same search were set against experiments, mostly for small molecules on silicon and metals, r²SCAN+rVV10's energy from the gas was off by 0.38 eV on average (70% of their mean size), and too low in 16. Against seven measured activation energies of eliminations from silanes, halodisilanes and germanes in the gas, r²SCAN+rVV10 with zero-point terms was off by 0.18 eV on average (8%), and missed our mark on the changes between like reactions (0.28 eV off, or about 100% of their mean size). On those molecules ωB97M-V (7%) and CCSD(T) (5%) met our marks. The highest step of one atom's removal didn't predict the measured activation energies of eight whole etches of Si and SiO₂, and missed our mark. Three of those, all by halogens or their atoms, had a stage for which no path to a stable product was found, and the other five were off by 0.8 eV on average (about 80%). RPBE has no dispersion term, so can put a state that dispersion binds, as it does a large adsorbed molecule, far too high. The methods' agreement is therefore also counted without it."}], "members": [{"member": "0, (*N)₂(*NH)SiF, bond to *N (a back bond)", "note": "Its own record lists a doubt.", "r²SCAN+rVV10": 1.31, "CCSD(T) on a cluster": 1.34, "HSE06-D3(BJ)": 1.41, "rev-vdW-DF2": 1.32, "RPBE": 1.44, "ωB97M-V": 1.26}, {"member": "0, (*N)₂(*NH)SiF, bond to *NH (a back bond)", "note": "Its own record lists a doubt. The bond may stay as a dative one, so this is an addition across it.", "r²SCAN+rVV10": 1.38, "CCSD(T) on a cluster": 1.46, "HSE06-D3(BJ)": 1.46, "rev-vdW-DF2": 1.38, "RPBE": 1.59, "ωB97M-V": 1.36}, {"member": "1, (*N)₂SiF₂, bond to *N (a back bond)", "note": "Its own record lists a doubt.", "r²SCAN+rVV10": 1.11, "HSE06-D3(BJ)": 1.29, "rev-vdW-DF2": 1.18, "RPBE": 1.57, "ωB97M-V": 1.09}, {"member": "2, (*N)SiF₃, bond to *N (a back bond)", "note": "Its own record lists a doubt. Its path starts after some of the surface's atoms have changed their bonds, whose barrier wasn't calculated.", "r²SCAN+rVV10": 0.94, "CCSD(T) on a cluster": 1.04, "HSE06-D3(BJ)": 0.98, "rev-vdW-DF2": 0.88, "RPBE": 1.01, "ωB97M-V": 0.97}], "agreement": {"margin": 0.03, "all methods but CCSD(T) on a cluster and RPBE": {"on_each_member's_sign": {"agree": 4, "disagree": 0}, "on_each_pair's_order": {"agree": 6, "disagree": 0}}, "all methods": {"on_each_member's_sign": {"agree": 4, "disagree": 0}, "on_each_pair's_order": {"agree": 4, "disagree": 1, "too_close_to_tell": 1}}, "HSE06-D3(BJ) against r²SCAN+rVV10": {"on_each_member's_sign": {"agree": 4, "disagree": 0}, "on_each_pair's_order": {"agree": 6, "disagree": 0}, "mean_difference": 0.1, "mean_absolute_difference_as_percent_of_the_mean_size": 8.4, "mean_absolute_difference_in_changes_between_members_as_percent_of_their_mean_size": 28.9}, "rev-vdW-DF2 against r²SCAN+rVV10": {"on_each_member's_sign": {"agree": 4, "disagree": 0}, "on_each_pair's_order": {"agree": 6, "disagree": 0}, "mean_difference": 0.005, "mean_absolute_difference_as_percent_of_the_mean_size": 3.0, "mean_absolute_difference_in_changes_between_members_as_percent_of_their_mean_size": 26.3}, "ωB97M-V against r²SCAN+rVV10": {"on_each_member's_sign": {"agree": 4, "disagree": 0}, "on_each_pair's_order": {"agree": 6, "disagree": 0}, "mean_difference": -0.015, "mean_absolute_difference_as_percent_of_the_mean_size": 2.5, "mean_absolute_difference_in_changes_between_members_as_percent_of_their_mean_size": 15.8}, "RPBE against r²SCAN+rVV10": {"on_each_member's_sign": {"agree": 4, "disagree": 0}, "on_each_pair's_order": {"agree": 4, "disagree": 1, "too_close_to_tell": 1}, "mean_difference": 0.218, "mean_absolute_difference_as_percent_of_the_mean_size": 18.4, "mean_absolute_difference_in_changes_between_members_as_percent_of_their_mean_size": 82.2}, "CCSD(T) on a cluster against r²SCAN+rVV10": {"on_each_member's_sign": {"agree": 3, "disagree": 0}, "on_each_pair's_order": {"agree": 3, "disagree": 0}, "mean_difference": 0.07, "mean_absolute_difference_as_percent_of_the_mean_size": 5.8, "mean_absolute_difference_in_changes_between_members_as_percent_of_their_mean_size": 15.9}}}, {"quantity": "the largest rise on the whole way from the reactants to the products, any desorption included, in eV", "methods_and_checks": [{"for": ["0, (*N)₂(*NH)SiF, bond to *N (a back bond)", "0, (*N)₂(*NH)SiF, bond to *NH (a back bond)", "2, (*N)SiF₃, bond to *N (a back bond)"], "about": "Plane-wave PAW DFT on slabs in the DFT code, with no zero-point terms. A learned potential proposed the structures, r²SCAN+rVV10 converged them, and any other method is a single point on those. Where 17 saddles from the same search were set against experiments, mostly for small molecules on silicon and metals, r²SCAN+rVV10's energy from the gas was off by 0.38 eV on average (70% of their mean size), and too low in 16. Against seven measured activation energies of eliminations from silanes, halodisilanes and germanes in the gas, r²SCAN+rVV10 with zero-point terms was off by 0.18 eV on average (8%), and missed our mark on the changes between like reactions (0.28 eV off, or about 100% of their mean size). On those molecules ωB97M-V (7%) and CCSD(T) (5%) met our marks. The highest step of one atom's removal didn't predict the measured activation energies of eight whole etches of Si and SiO₂, and missed our mark. Three of those, all by halogens or their atoms, had a stage for which no path to a stable product was found, and the other five were off by 0.8 eV on average (about 80%). RPBE has no dispersion term, so can put a state that dispersion binds, as it does a large adsorbed molecule, far too high. The methods' agreement is therefore also counted without it. A value “on a cluster” is a hybrid's on the slab, corrected to the named method on a cluster that is cut from it, and so isn't independent of that hybrid's."}, {"for": ["1, (*N)₂SiF₂, bond to *N (a back bond)"], "about": "Plane-wave PAW DFT on slabs in the DFT code, with no zero-point terms. A learned potential proposed the structures, r²SCAN+rVV10 converged them, and any other method is a single point on those. Where 17 saddles from the same search were set against experiments, mostly for small molecules on silicon and metals, r²SCAN+rVV10's energy from the gas was off by 0.38 eV on average (70% of their mean size), and too low in 16. Against seven measured activation energies of eliminations from silanes, halodisilanes and germanes in the gas, r²SCAN+rVV10 with zero-point terms was off by 0.18 eV on average (8%), and missed our mark on the changes between like reactions (0.28 eV off, or about 100% of their mean size). On those molecules ωB97M-V (7%) and CCSD(T) (5%) met our marks. The highest step of one atom's removal didn't predict the measured activation energies of eight whole etches of Si and SiO₂, and missed our mark. Three of those, all by halogens or their atoms, had a stage for which no path to a stable product was found, and the other five were off by 0.8 eV on average (about 80%). RPBE has no dispersion term, so can put a state that dispersion binds, as it does a large adsorbed molecule, far too high. The methods' agreement is therefore also counted without it."}], "members": [{"member": "0, (*N)₂(*NH)SiF, bond to *N (a back bond)", "note": "Its own record lists a doubt.", "r²SCAN+rVV10": 1.31, "CCSD(T) on a cluster": 1.34, "HSE06-D3(BJ)": 1.41, "rev-vdW-DF2": 1.32, "RPBE": 1.44, "ωB97M-V": 1.26}, {"member": "0, (*N)₂(*NH)SiF, bond to *NH (a back bond)", "note": "Its own record lists a doubt. The bond may stay as a dative one, so this is an addition across it.", "r²SCAN+rVV10": 1.38, "CCSD(T) on a cluster": 1.46, "HSE06-D3(BJ)": 1.46, "rev-vdW-DF2": 1.38, "RPBE": 1.59, "ωB97M-V": 1.36}, {"member": "1, (*N)₂SiF₂, bond to *N (a back bond)", "note": "Its own record lists a doubt.", "r²SCAN+rVV10": 1.11, "HSE06-D3(BJ)": 1.29, "rev-vdW-DF2": 1.18, "RPBE": 1.57, "ωB97M-V": 1.09}, {"member": "2, (*N)SiF₃, bond to *N (a back bond)", "note": "Its own record lists a doubt. Its path starts after some of the surface's atoms have changed their bonds, whose barrier wasn't calculated.", "r²SCAN+rVV10": 0.94, "CCSD(T) on a cluster": 1.04, "HSE06-D3(BJ)": 0.98, "rev-vdW-DF2": 0.88, "RPBE": 1.01, "ωB97M-V": 0.97}], "agreement": {"margin": 0.03, "all methods but CCSD(T) on a cluster and RPBE": {"on_each_member's_sign": {"agree": 4, "disagree": 0}, "on_each_pair's_order": {"agree": 6, "disagree": 0}}, "all methods": {"on_each_member's_sign": {"agree": 4, "disagree": 0}, "on_each_pair's_order": {"agree": 4, "disagree": 1, "too_close_to_tell": 1}}, "HSE06-D3(BJ) against r²SCAN+rVV10": {"on_each_member's_sign": {"agree": 4, "disagree": 0}, "on_each_pair's_order": {"agree": 6, "disagree": 0}, "mean_difference": 0.1, "mean_absolute_difference_as_percent_of_the_mean_size": 8.4, "mean_absolute_difference_in_changes_between_members_as_percent_of_their_mean_size": 28.9}, "rev-vdW-DF2 against r²SCAN+rVV10": {"on_each_member's_sign": {"agree": 4, "disagree": 0}, "on_each_pair's_order": {"agree": 6, "disagree": 0}, "mean_difference": 0.005, "mean_absolute_difference_as_percent_of_the_mean_size": 3.0, "mean_absolute_difference_in_changes_between_members_as_percent_of_their_mean_size": 26.3}, "ωB97M-V against r²SCAN+rVV10": {"on_each_member's_sign": {"agree": 4, "disagree": 0}, "on_each_pair's_order": {"agree": 6, "disagree": 0}, "mean_difference": -0.015, "mean_absolute_difference_as_percent_of_the_mean_size": 2.5, "mean_absolute_difference_in_changes_between_members_as_percent_of_their_mean_size": 15.8}, "RPBE against r²SCAN+rVV10": {"on_each_member's_sign": {"agree": 4, "disagree": 0}, "on_each_pair's_order": {"agree": 4, "disagree": 1, "too_close_to_tell": 1}, "mean_difference": 0.218, "mean_absolute_difference_as_percent_of_the_mean_size": 18.4, "mean_absolute_difference_in_changes_between_members_as_percent_of_their_mean_size": 82.2}, "CCSD(T) on a cluster against r²SCAN+rVV10": {"on_each_member's_sign": {"agree": 3, "disagree": 0}, "on_each_pair's_order": {"agree": 3, "disagree": 0}, "mean_difference": 0.07, "mean_absolute_difference_as_percent_of_the_mean_size": 5.8, "mean_absolute_difference_in_changes_between_members_as_percent_of_their_mean_size": 15.9}}}, {"quantity": "the saddle's energy from the gas, in eV", "methods_and_checks": [{"for": ["0, (*N)₂(*NH)SiF, bond to *N (a back bond)", "0, (*N)₂(*NH)SiF, bond to *NH (a back bond)", "2, (*N)SiF₃, bond to *N (a back bond)"], "about": "Plane-wave PAW DFT on slabs in the DFT code, with no zero-point terms. A learned potential proposed the structures, r²SCAN+rVV10 converged them, and any other method is a single point on those. Where 17 saddles from the same search were set against experiments, mostly for small molecules on silicon and metals, r²SCAN+rVV10's energy from the gas was off by 0.38 eV on average (70% of their mean size), and too low in 16. Against seven measured activation energies of eliminations from silanes, halodisilanes and germanes in the gas, r²SCAN+rVV10 with zero-point terms was off by 0.18 eV on average (8%), and missed our mark on the changes between like reactions (0.28 eV off, or about 100% of their mean size). On those molecules ωB97M-V (7%) and CCSD(T) (5%) met our marks. The highest step of one atom's removal didn't predict the measured activation energies of eight whole etches of Si and SiO₂, and missed our mark. Three of those, all by halogens or their atoms, had a stage for which no path to a stable product was found, and the other five were off by 0.8 eV on average (about 80%). RPBE has no dispersion term, so can put a state that dispersion binds, as it does a large adsorbed molecule, far too high. The methods' agreement is therefore also counted without it. A value “on a cluster” is a hybrid's on the slab, corrected to the named method on a cluster that is cut from it, and so isn't independent of that hybrid's."}, {"for": ["1, (*N)₂SiF₂, bond to *N (a back bond)"], "about": "Plane-wave PAW DFT on slabs in the DFT code, with no zero-point terms. A learned potential proposed the structures, r²SCAN+rVV10 converged them, and any other method is a single point on those. Where 17 saddles from the same search were set against experiments, mostly for small molecules on silicon and metals, r²SCAN+rVV10's energy from the gas was off by 0.38 eV on average (70% of their mean size), and too low in 16. Against seven measured activation energies of eliminations from silanes, halodisilanes and germanes in the gas, r²SCAN+rVV10 with zero-point terms was off by 0.18 eV on average (8%), and missed our mark on the changes between like reactions (0.28 eV off, or about 100% of their mean size). On those molecules ωB97M-V (7%) and CCSD(T) (5%) met our marks. The highest step of one atom's removal didn't predict the measured activation energies of eight whole etches of Si and SiO₂, and missed our mark. Three of those, all by halogens or their atoms, had a stage for which no path to a stable product was found, and the other five were off by 0.8 eV on average (about 80%). RPBE has no dispersion term, so can put a state that dispersion binds, as it does a large adsorbed molecule, far too high. The methods' agreement is therefore also counted without it."}], "members": [{"member": "0, (*N)₂(*NH)SiF, bond to *N (a back bond)", "note": "Its own record lists a doubt.", "r²SCAN+rVV10": 0.5, "CCSD(T) on a cluster": 0.71, "HSE06-D3(BJ)": 0.69, "rev-vdW-DF2": 0.58, "RPBE": 1.05, "ωB97M-V": 0.6}, {"member": "0, (*N)₂(*NH)SiF, bond to *NH (a back bond)", "note": "Its own record lists a doubt. The bond may stay as a dative one, so this is an addition across it.", "r²SCAN+rVV10": 0.56, "CCSD(T) on a cluster": 0.82, "HSE06-D3(BJ)": 0.75, "rev-vdW-DF2": 0.64, "RPBE": 1.2, "ωB97M-V": 0.69}, {"member": "1, (*N)₂SiF₂, bond to *N (a back bond)", "note": "Its own record lists a doubt.", "r²SCAN+rVV10": 0.22, "HSE06-D3(BJ)": 0.46, "rev-vdW-DF2": 0.33, "RPBE": 1.02, "ωB97M-V": 0.34}, {"member": "2, (*N)SiF₃, bond to *N (a back bond)", "note": "Its own record lists a doubt. Its path starts after some of the surface's atoms have changed their bonds, whose barrier wasn't calculated.", "r²SCAN+rVV10": 0.09, "CCSD(T) on a cluster": 0.38, "HSE06-D3(BJ)": 0.29, "rev-vdW-DF2": 0.13, "RPBE": 0.44, "ωB97M-V": 0.28}], "agreement": {"margin": 0.03, "all methods but CCSD(T) on a cluster and RPBE": {"on_each_member's_sign": {"agree": 4, "disagree": 0}, "on_each_pair's_order": {"agree": 6, "disagree": 0}}, "all methods": {"on_each_member's_sign": {"agree": 4, "disagree": 0}, "on_each_pair's_order": {"agree": 5, "disagree": 0, "too_close_to_tell": 1}}, "HSE06-D3(BJ) against r²SCAN+rVV10": {"on_each_member's_sign": {"agree": 4, "disagree": 0}, "on_each_pair's_order": {"agree": 6, "disagree": 0}, "mean_difference": 0.205, "mean_absolute_difference_as_percent_of_the_mean_size": 59.9, "mean_absolute_difference_in_changes_between_members_as_percent_of_their_mean_size": 9.5}, "rev-vdW-DF2 against r²SCAN+rVV10": {"on_each_member's_sign": {"agree": 4, "disagree": 0}, "on_each_pair's_order": {"agree": 6, "disagree": 0}, "mean_difference": 0.0775, "mean_absolute_difference_as_percent_of_the_mean_size": 22.6, "mean_absolute_difference_in_changes_between_members_as_percent_of_their_mean_size": 12.4}, "ωB97M-V against r²SCAN+rVV10": {"on_each_member's_sign": {"agree": 4, "disagree": 0}, "on_each_pair's_order": {"agree": 6, "disagree": 0}, "mean_difference": 0.135, "mean_absolute_difference_as_percent_of_the_mean_size": 39.4, "mean_absolute_difference_in_changes_between_members_as_percent_of_their_mean_size": 16.6}, "RPBE against r²SCAN+rVV10": {"on_each_member's_sign": {"agree": 4, "disagree": 0}, "on_each_pair's_order": {"agree": 5, "disagree": 0, "too_close_to_tell": 1}, "mean_difference": 0.585, "mean_absolute_difference_as_percent_of_the_mean_size": 170.8, "mean_absolute_difference_in_changes_between_members_as_percent_of_their_mean_size": 85.2}, "CCSD(T) on a cluster against r²SCAN+rVV10": {"on_each_member's_sign": {"agree": 3, "disagree": 0}, "on_each_pair's_order": {"agree": 3, "disagree": 0}, "mean_difference": 0.253, "mean_absolute_difference_as_percent_of_the_mean_size": 66.1, "mean_absolute_difference_in_changes_between_members_as_percent_of_their_mean_size": 17.0}}}, {"quantity": "the adsorption energy, in eV", "methods_and_checks": [{"for": ["0, (*N)₂(*NH)SiF, bond to *N (a back bond)", "0, (*N)₂(*NH)SiF, bond to *NH (a back bond)", "2, (*N)SiF₃, bond to *N (a back bond)"], "about": "Plane-wave PAW DFT on slabs in the DFT code, with no zero-point terms. A learned potential proposed the structures, r²SCAN+rVV10 converged them, and any other method is a single point on those. Where 17 saddles from the same search were set against experiments, mostly for small molecules on silicon and metals, r²SCAN+rVV10's energy from the gas was off by 0.38 eV on average (70% of their mean size), and too low in 16. Against seven measured activation energies of eliminations from silanes, halodisilanes and germanes in the gas, r²SCAN+rVV10 with zero-point terms was off by 0.18 eV on average (8%), and missed our mark on the changes between like reactions (0.28 eV off, or about 100% of their mean size). On those molecules ωB97M-V (7%) and CCSD(T) (5%) met our marks. The highest step of one atom's removal didn't predict the measured activation energies of eight whole etches of Si and SiO₂, and missed our mark. Three of those, all by halogens or their atoms, had a stage for which no path to a stable product was found, and the other five were off by 0.8 eV on average (about 80%). RPBE has no dispersion term, so can put a state that dispersion binds, as it does a large adsorbed molecule, far too high. The methods' agreement is therefore also counted without it. A value “on a cluster” is a hybrid's on the slab, corrected to the named method on a cluster that is cut from it, and so isn't independent of that hybrid's."}, {"for": ["1, (*N)₂SiF₂, bond to *N (a back bond)"], "about": "Plane-wave PAW DFT on slabs in the DFT code, with no zero-point terms. A learned potential proposed the structures, r²SCAN+rVV10 converged them, and any other method is a single point on those. Where 17 saddles from the same search were set against experiments, mostly for small molecules on silicon and metals, r²SCAN+rVV10's energy from the gas was off by 0.38 eV on average (70% of their mean size), and too low in 16. Against seven measured activation energies of eliminations from silanes, halodisilanes and germanes in the gas, r²SCAN+rVV10 with zero-point terms was off by 0.18 eV on average (8%), and missed our mark on the changes between like reactions (0.28 eV off, or about 100% of their mean size). On those molecules ωB97M-V (7%) and CCSD(T) (5%) met our marks. The highest step of one atom's removal didn't predict the measured activation energies of eight whole etches of Si and SiO₂, and missed our mark. Three of those, all by halogens or their atoms, had a stage for which no path to a stable product was found, and the other five were off by 0.8 eV on average (about 80%). RPBE has no dispersion term, so can put a state that dispersion binds, as it does a large adsorbed molecule, far too high. The methods' agreement is therefore also counted without it."}], "members": [{"member": "0, (*N)₂(*NH)SiF, bond to *N (a back bond)", "note": "Its own record lists a doubt.", "r²SCAN+rVV10": -0.82, "CCSD(T) on a cluster": -0.64, "HSE06-D3(BJ)": -0.71, "rev-vdW-DF2": -0.74, "RPBE": -0.4, "ωB97M-V": -0.66}, {"member": "0, (*N)₂(*NH)SiF, bond to *NH (a back bond)", "note": "Its own record lists a doubt. The bond may stay as a dative one, so this is an addition across it.", "r²SCAN+rVV10": -0.82, "CCSD(T) on a cluster": -0.64, "HSE06-D3(BJ)": -0.71, "rev-vdW-DF2": -0.74, "RPBE": -0.4, "ωB97M-V": -0.66}, {"member": "1, (*N)₂SiF₂, bond to *N (a back bond)", "note": "Its own record lists a doubt.", "r²SCAN+rVV10": -0.89, "HSE06-D3(BJ)": -0.83, "rev-vdW-DF2": -0.85, "RPBE": -0.55, "ωB97M-V": -0.75}, {"member": "2, (*N)SiF₃, bond to *N (a back bond)", "note": "Its own record lists a doubt. Its path starts after some of the surface's atoms have changed their bonds, whose barrier wasn't calculated.", "r²SCAN+rVV10": -0.85, "CCSD(T) on a cluster": -0.66, "HSE06-D3(BJ)": -0.69, "rev-vdW-DF2": -0.76, "RPBE": -0.57, "ωB97M-V": -0.69}], "agreement": {"margin": 0.03, "all methods but CCSD(T) on a cluster and RPBE": {"on_each_member's_sign": {"agree": 4, "disagree": 0}, "on_each_pair's_order": {"agree": 3, "disagree": 0, "too_close_to_tell": 3}}, "all methods": {"on_each_member's_sign": {"agree": 4, "disagree": 0}, "on_each_pair's_order": {"agree": 2, "disagree": 0, "too_close_to_tell": 4}}, "HSE06-D3(BJ) against r²SCAN+rVV10": {"on_each_member's_sign": {"agree": 4, "disagree": 0}, "on_each_pair's_order": {"agree": 3, "disagree": 0, "too_close_to_tell": 3}, "mean_difference": 0.11, "mean_absolute_difference_as_percent_of_the_mean_size": 13.0, "mean_absolute_difference_in_changes_between_members_as_percent_of_their_mean_size": 125.0}, "rev-vdW-DF2 against r²SCAN+rVV10": {"on_each_member's_sign": {"agree": 4, "disagree": 0}, "on_each_pair's_order": {"agree": 3, "disagree": 0, "too_close_to_tell": 3}, "mean_difference": 0.0725, "mean_absolute_difference_as_percent_of_the_mean_size": 8.6, "mean_absolute_difference_in_changes_between_members_as_percent_of_their_mean_size": 62.5}, "ωB97M-V against r²SCAN+rVV10": {"on_each_member's_sign": {"agree": 4, "disagree": 0}, "on_each_pair's_order": {"agree": 3, "disagree": 0, "too_close_to_tell": 3}, "mean_difference": 0.155, "mean_absolute_difference_as_percent_of_the_mean_size": 18.3, "mean_absolute_difference_in_changes_between_members_as_percent_of_their_mean_size": 25.0}, "RPBE against r²SCAN+rVV10": {"on_each_member's_sign": {"agree": 4, "disagree": 0}, "on_each_pair's_order": {"agree": 2, "disagree": 0, "too_close_to_tell": 4}, "mean_difference": 0.365, "mean_absolute_difference_as_percent_of_the_mean_size": 43.2, "mean_absolute_difference_in_changes_between_members_as_percent_of_their_mean_size": 208.3}, "CCSD(T) on a cluster against r²SCAN+rVV10": {"on_each_member's_sign": {"agree": 3, "disagree": 0}, "on_each_pair's_order": {"agree": 0, "disagree": 0, "too_close_to_tell": 3}, "mean_difference": 0.183, "mean_absolute_difference_as_percent_of_the_mean_size": 22.1, "mean_absolute_difference_in_changes_between_members_as_percent_of_their_mean_size": null}}}, {"quantity": "the reaction energy, in eV", "methods_and_checks": [{"for": ["0, (*N)₂(*NH)SiF, bond to *N (a back bond)", "0, (*N)₂(*NH)SiF, bond to *NH (a back bond)", "2, (*N)SiF₃, bond to *N (a back bond)"], "about": "Plane-wave PAW DFT on slabs in the DFT code, with no zero-point terms. A learned potential proposed the structures, r²SCAN+rVV10 converged them, and any other method is a single point on those. Where 17 saddles from the same search were set against experiments, mostly for small molecules on silicon and metals, r²SCAN+rVV10's energy from the gas was off by 0.38 eV on average (70% of their mean size), and too low in 16. Against seven measured activation energies of eliminations from silanes, halodisilanes and germanes in the gas, r²SCAN+rVV10 with zero-point terms was off by 0.18 eV on average (8%), and missed our mark on the changes between like reactions (0.28 eV off, or about 100% of their mean size). On those molecules ωB97M-V (7%) and CCSD(T) (5%) met our marks. The highest step of one atom's removal didn't predict the measured activation energies of eight whole etches of Si and SiO₂, and missed our mark. Three of those, all by halogens or their atoms, had a stage for which no path to a stable product was found, and the other five were off by 0.8 eV on average (about 80%). RPBE has no dispersion term, so can put a state that dispersion binds, as it does a large adsorbed molecule, far too high. The methods' agreement is therefore also counted without it. A value “on a cluster” is a hybrid's on the slab, corrected to the named method on a cluster that is cut from it, and so isn't independent of that hybrid's."}, {"for": ["1, (*N)₂SiF₂, bond to *N (a back bond)"], "about": "Plane-wave PAW DFT on slabs in the DFT code, with no zero-point terms. A learned potential proposed the structures, r²SCAN+rVV10 converged them, and any other method is a single point on those. Where 17 saddles from the same search were set against experiments, mostly for small molecules on silicon and metals, r²SCAN+rVV10's energy from the gas was off by 0.38 eV on average (70% of their mean size), and too low in 16. Against seven measured activation energies of eliminations from silanes, halodisilanes and germanes in the gas, r²SCAN+rVV10 with zero-point terms was off by 0.18 eV on average (8%), and missed our mark on the changes between like reactions (0.28 eV off, or about 100% of their mean size). On those molecules ωB97M-V (7%) and CCSD(T) (5%) met our marks. The highest step of one atom's removal didn't predict the measured activation energies of eight whole etches of Si and SiO₂, and missed our mark. Three of those, all by halogens or their atoms, had a stage for which no path to a stable product was found, and the other five were off by 0.8 eV on average (about 80%). RPBE has no dispersion term, so can put a state that dispersion binds, as it does a large adsorbed molecule, far too high. The methods' agreement is therefore also counted without it."}], "members": [{"member": "0, (*N)₂(*NH)SiF, bond to *N (a back bond)", "note": "Its own record lists a doubt. It's to the lowest product found, which is at another bond or site than the path. The path's own is +0.01 eV in r²SCAN+rVV10. ", "r²SCAN+rVV10": -0.34, "CCSD(T) on a cluster": -0.2, "HSE06-D3(BJ)": -0.13, "rev-vdW-DF2": -0.18, "RPBE": 0.13, "ωB97M-V": -0.24}, {"member": "0, (*N)₂(*NH)SiF, bond to *NH (a back bond)", "note": "Its own record lists a doubt. The bond may stay as a dative one, so this is an addition across it. It's to the lowest product found. The path's own is +0.11 eV in r²SCAN+rVV10.", "r²SCAN+rVV10": 0.05, "CCSD(T) on a cluster": 0.27, "HSE06-D3(BJ)": 0.2, "rev-vdW-DF2": 0.16, "RPBE": 0.65, "ωB97M-V": 0.21}, {"member": "1, (*N)₂SiF₂, bond to *N (a back bond)", "note": "Its own record lists a doubt. It's to the lowest product found. The path's own is -1.04 eV in r²SCAN+rVV10. The lowest product also has Si85–N148 formed, and Si85–N99 parted, which its energy includes.", "r²SCAN+rVV10": -1.63, "HSE06-D3(BJ)": -1.41, "rev-vdW-DF2": -1.46, "RPBE": -1.49, "ωB97M-V": -1.59}, {"member": "2, (*N)SiF₃, bond to *N (a back bond)", "note": "Its own record lists a doubt. Its path starts after some of the surface's atoms have changed their bonds, whose barrier wasn't calculated.", "r²SCAN+rVV10": -0.61, "CCSD(T) on a cluster": -0.69, "HSE06-D3(BJ)": -0.49, "rev-vdW-DF2": -0.62, "RPBE": -1.25, "ωB97M-V": -0.53}], "agreement": {"margin": 0.03, "all methods but CCSD(T) on a cluster and RPBE": {"on_each_member's_sign": {"agree": 4, "disagree": 0}, "on_each_pair's_order": {"agree": 6, "disagree": 0}}, "all methods": {"on_each_member's_sign": {"agree": 3, "disagree": 1}, "on_each_pair's_order": {"agree": 6, "disagree": 0}}, "HSE06-D3(BJ) against r²SCAN+rVV10": {"on_each_member's_sign": {"agree": 4, "disagree": 0}, "on_each_pair's_order": {"agree": 6, "disagree": 0}, "mean_difference": 0.175, "mean_absolute_difference_as_percent_of_the_mean_size": 26.6, "mean_absolute_difference_in_changes_between_members_as_percent_of_their_mean_size": 6.8}, "rev-vdW-DF2 against r²SCAN+rVV10": {"on_each_member's_sign": {"agree": 4, "disagree": 0}, "on_each_pair's_order": {"agree": 6, "disagree": 0}, "mean_difference": 0.107, "mean_absolute_difference_as_percent_of_the_mean_size": 17.1, "mean_absolute_difference_in_changes_between_members_as_percent_of_their_mean_size": 11.1}, "ωB97M-V against r²SCAN+rVV10": {"on_each_member's_sign": {"agree": 4, "disagree": 0}, "on_each_pair's_order": {"agree": 6, "disagree": 0}, "mean_difference": 0.095, "mean_absolute_difference_as_percent_of_the_mean_size": 14.4, "mean_absolute_difference_in_changes_between_members_as_percent_of_their_mean_size": 7.2}, "RPBE against r²SCAN+rVV10": {"on_each_member's_sign": {"agree": 3, "disagree": 1}, "on_each_pair's_order": {"agree": 6, "disagree": 0}, "mean_difference": 0.142, "mean_absolute_difference_as_percent_of_the_mean_size": 70.3, "mean_absolute_difference_in_changes_between_members_as_percent_of_their_mean_size": 76.3}, "CCSD(T) on a cluster against r²SCAN+rVV10": {"on_each_member's_sign": {"agree": 3, "disagree": 0}, "on_each_pair's_order": {"agree": 3, "disagree": 0}, "mean_difference": 0.0933, "mean_absolute_difference_as_percent_of_the_mean_size": 44.0, "mean_absolute_difference_in_changes_between_members_as_percent_of_their_mean_size": 45.5}}}]}